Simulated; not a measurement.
{"material": "amorphous Ge₃₈Sb₂₈Te₃₄", "family": "selector and phase-change alloys", "design": {"base": "Ge", "second": "Te", "second_percent": 34, "third": "Sb", "third_percent": 28, "fourth": null, "fourth_percent": 0}, "nominal_atomic_percent": {"Ge": 38.0, "Sb": 28.0, "Te": 34.0}, "method": "One cell of this glass, which learned potentials quenched from the melt and DFT then relaxed. One cell's values scatter about the glass's. The melts were cooled under a load, which was chosen to bring six trial glasses near their measured densities. So fast a quench leaves more disorder than a real glass has, and the composition may really crystallise or unmix. The cells were relaxed in r²SCAN+rVV10 at one k-point, without spin, first by VASP and then more tightly by our DFT code, which moved this cell's atoms by up to 0.37 Å. The density, the neighbours, the spectrum and HSE06's levels are our DFT code's, of the cells as it left them. The moduli, the formation energy and any dielectric constant are VASP's, of the cells as VASP had left them. A cell counts as relaxed if no force is over 0.15 eV/Å. A learned potential proposes how the ions follow a strain or a field, and directions in which it slides are pinned. That can leave one cell's modulus a fifth too high. The moduli are Voigt's averages, an upper bound. Neighbours are counted within 0.4 Å of the sum of their covalent radii but not across four-membered rings, and their means are over the atoms. The mean bond length averages each kind of bond's median. The formation energy is from the elements' crystals and molecules, whose runs had their own cutoff and k-meshes, with no correction. The electrons' responses are plain r²SCAN's. The spectrum is our DFT code's, of independent electrons on a 2×2×2 mesh, with the empty bands raised by HSE06's shift. Tauc's line is fitted where α is 100,000 to 400,000 per cm. The index is at 1550 nm, from that spectrum alone. The index leaves out the defects' absorption, below the Tauc gap or under 0.25 eV in r²SCAN. A nearly gapless cell's index can be a fifth from the others'. In plain r²SCAN this cell's gap is 0.49 eV at Γ, but 0.33 eV on the spectrum's mesh, so a gap at Γ overstates its band gap.", "check_against_measurements": {"summary": "Against measurements on chalcogenide films and glasses, this method's mean error, and its root-mean-square error in a change, were: density 3% low and 4% (32 cases, and 1 with no value); Young's modulus 14% low and 20% (32 cases); index 7% high and 11% (18 cases); dielectric constant κ 4% high and 24% (8 cases, and 2 with no value); Tauc gap 22% low and 29% (27 cases). Over amorphous materials of all sorts, they were 1% high and 2% for 50 bond lengths, and 1% high and 13% for 53 coordination numbers. Between like materials the Tauc gap did no better than predicting no change. There were too few cases to judge dielectric constant κ. No formation energy or thermal conductivity was compared. The check didn't have our DFT code's relaxation, spectra and levels, so the errors with those are untested.", "properties": {"density": {"bar": "met", "least_change_taken_as_resolved": "10%"}, "Young's modulus": {"bar": "missed, with an error in a change of 20%, against a bar of 13% and 44% for predicting no change", "least_change_taken_as_resolved": "22%"}, "refractive index": {"bar": "missed, with an error in a change of 11%, against a bar of 3.5% and 22% for predicting no change", "least_change_taken_as_resolved": "13%"}, "mean bond length": {"bar": "missed, with an error in a change of 2.7% among films, against a bar of 2% and 22% for predicting no change", "least_change_taken_as_resolved": "4%"}, "mean coordination number": {"bar": "missed, with an error in a change of 13% (15% among films), against a bar of 10% and 69% for predicting no change", "least_change_taken_as_resolved": "17%"}}, "failed": {"Tauc gap, between like materials": "an error in a change of 29%, against a bar of 9% and 24% for predicting no change"}}, "atoms_in_the_cell": {"Ge": 38, "Sb": 28, "Te": 34}, "density_g_per_cm3": 5.67, "youngs_modulus_gpa": null, "mean_coordination": 3.06, "mean_bond_length_angstrom": 2.69, "formation_energy_ev_per_atom": 0.09, "refractive_index": 5.169, "tauc_gap_ev": 0.405, "bulk_modulus_gpa": null, "shear_modulus_gpa": null, "electronic_dielectric_constant": null, "hse06_gap_between_levels_at_gamma_ev": 0.691, "failures": [], "structure_from_the_learned_potential": {"cubic_cell_side_angstrom": 14.498, "positions_angstrom": {"Ge": [[2.222, 1.02, 8.669], [5.773, 2.275, 7.386], [2.286, 10.766, 9.412], [4.982, 1.67, 12.578], [6.852, 3.936, 0.431], [3.967, 10.78, 12.871], [8.132, 11.238, 13.238], [8.552, 9.859, 2.376], [0.826, 2.659, 3.95], [1.892, 2.615, 10.463], [4.973, 2.249, 3.638], [13.018, 10.643, 7.878], [9.106, 4.578, 1.359], [8.524, 9.174, 0.017], [9.804, 1.813, 8.777], [6.317, 9.395, 3.411], [3.952, 12.502, 2.341], [10.044, 8.215, 3.511], [2.238, 5.134, 14.255], [13.306, 2.6, 7.435], [4.115, 3.401, 11.099], [7.205, 2.036, 13.452], [13.024, 2.353, 5.012], [10.269, 12.402, 12.885], [1.962, 8.521, 1.824], [12.812, 6.464, 6.795], [3.277, 5.599, 1.91], [6.369, 5.637, 13.249], [10.626, 7.877, 14.185], [1.379, 2.736, 14.166], [6.114, 3.444, 9.595], [4.676, 3.551, 1.613], [2.86, 1.208, 4.558], [9.971, 5.571, 13.687], [11.238, 10.78, 11.302], [3.836, 0.862, 6.844], [1.253, 8.88, 6.46], [6.552, 7.652, 0.165]], "Sb": [[8.458, 7.389, 6.696], [0.445, 4.816, 10.056], [7.545, 11.518, 10.618], [12.046, 11.065, 1.906], [0.295, 1.287, 12.161], [8.759, 5.974, 4.11], [8.241, 0.038, 0.415], [10.945, 9.165, 5.843], [3.378, 6.825, 8.933], [9.289, 11.551, 5.885], [12.422, 3.356, 9.908], [11.075, 1.987, 12.816], [11.194, 5.76, 8.976], [13.368, 5.213, 1.818], [3.171, 13.287, 9.834], [9.517, 12.199, 3.028], [7.136, 0.743, 3.076], [11.374, 0.343, 4.289], [8.561, 2.861, 11.247], [1.156, 5.294, 3.632], [9.106, 2.104, 4.85], [3.888, 5.795, 12.225], [1.067, 11.472, 7.082], [13.074, 10.948, 4.61], [4.522, 9.453, 8.743], [12.108, 7.976, 1.888], [14.369, 11.36, 12.985], [8.429, 5.768, 11.514]], "Te": [[14.423, 8.506, 4.224], [3.792, 10.151, 3.688], [4.085, 8.622, 14.463], [14.199, 8.151, 8.525], [0.417, 6.945, 14.171], [1.871, 13.507, 12.755], [11.386, 13.461, 6.747], [14.339, 1.89, 1.606], [13.103, 12.137, 10.135], [5.674, 9.284, 11.317], [5.696, 3.999, 5.43], [9.383, 13.986, 11.055], [9.366, 4.184, 7.536], [5.584, 14.249, 10.922], [6.265, 6.805, 2.786], [12.12, 13.469, 14.348], [9.525, 9.742, 9.65], [0.559, 4.614, 7.213], [7.889, 0.656, 7.093], [1.862, 13.483, 3.763], [3.596, 1.376, 0.34], [12.282, 4.546, 12.982], [11.831, 4.552, 4.297], [6.795, 9.508, 5.97], [12.389, 8.694, 12.38], [6.054, 12.94, 4.128], [6.075, 5.98, 8.789], [14.476, 0.247, 7.717], [3.272, 7.293, 6.12], [1.67, 9.505, 11.621], [0.985, 10.967, 1.135], [10.32, 2.212, 1.134], [4.572, 12.901, 7.308], [6.214, 12.36, 0.029]]}}, "structure_relaxed_by_dft": {"cubic_cell_side_angstrom": 14.545, "positions_angstrom": {"Ge": [[2.228, 0.862, 8.816], [5.68, 2.32, 7.461], [1.743, 10.49, 9.417], [4.907, 1.742, 12.574], [6.826, 3.997, 0.466], [4.013, 10.815, 12.654], [8.268, 11.132, 13.361], [8.612, 9.846, 2.46], [0.822, 2.594, 3.894], [1.877, 2.581, 10.518], [5.012, 2.298, 3.69], [13.034, 10.822, 7.845], [9.099, 4.687, 1.364], [8.532, 9.102, 0.117], [9.81, 1.865, 8.866], [6.447, 9.404, 3.645], [4.342, 12.586, 2.449], [10.128, 8.171, 3.505], [2.211, 5.046, 14.346], [13.396, 2.572, 7.442], [4.077, 3.477, 11.099], [7.114, 2.148, 13.466], [13.046, 2.355, 5.025], [10.466, 12.252, 13.052], [1.984, 8.298, 1.621], [12.947, 6.347, 6.677], [3.227, 5.601, 1.961], [6.303, 5.686, 13.309], [10.649, 7.921, 14.208], [1.335, 2.645, 14.257], [6.12, 3.488, 9.638], [4.653, 3.583, 1.656], [2.913, 1.225, 4.601], [9.976, 5.635, 13.719], [11.382, 10.86, 11.236], [3.803, 0.83, 6.925], [1.217, 9.004, 6.291], [6.513, 7.665, 0.213]], "Sb": [[8.7, 7.455, 6.787], [0.409, 4.77, 10.075], [7.55, 11.5, 10.802], [12.194, 11.284, 1.865], [0.317, 1.206, 12.219], [8.776, 5.954, 4.161], [8.271, 0.04, 0.071], [10.968, 9.1, 5.867], [3.337, 6.806, 8.849], [9.382, 11.584, 5.738], [12.463, 3.304, 9.885], [11.094, 2.133, 12.893], [11.306, 5.719, 8.897], [13.351, 5.297, 1.874], [3.128, 13.109, 9.906], [9.628, 12.231, 2.905], [7.144, 0.786, 3.01], [11.365, 0.401, 4.172], [8.6, 2.943, 11.374], [1.125, 5.237, 3.668], [8.995, 2.056, 4.823], [3.809, 5.824, 12.298], [0.879, 11.676, 6.485], [13.225, 11.035, 4.621], [4.258, 9.496, 8.795], [12.193, 8.016, 1.842], [0.0, 11.292, 13.138], [8.382, 5.816, 11.575]], "Te": [[14.425, 8.466, 4.105], [4.002, 10.35, 3.891], [4.343, 9.173, 0.298], [14.407, 8.453, 8.519], [0.368, 6.907, 14.294], [1.867, 13.517, 12.991], [11.445, 13.407, 6.556], [14.363, 1.673, 1.621], [13.342, 12.201, 10.202], [5.715, 9.197, 11.252], [5.576, 4.082, 5.526], [9.226, 14.114, 11.703], [9.367, 4.138, 7.593], [5.454, 14.394, 10.89], [6.282, 6.836, 2.842], [12.239, 13.526, 14.533], [9.675, 10.341, 9.334], [0.619, 4.572, 7.23], [7.887, 0.714, 7.159], [2.094, 13.539, 3.635], [3.632, 1.39, 0.346], [12.297, 4.674, 12.92], [11.916, 4.71, 4.563], [6.702, 9.303, 6.214], [12.228, 8.591, 12.199], [6.23, 13.096, 4.344], [6.021, 5.996, 8.805], [0.002, 0.229, 7.686], [3.161, 7.298, 6.057], [1.767, 9.4, 11.842], [1.277, 10.881, 1.108], [10.331, 2.327, 1.134], [4.444, 12.875, 7.324], [6.323, 12.419, 0.006]]}}, "structure_as_vasp_had_left_it": {"cubic_cell_side_angstrom": 14.548, "positions_angstrom": {"Ge": [[2.247, 0.863, 8.817], [5.701, 2.303, 7.461], [1.736, 10.496, 9.4], [4.944, 1.699, 12.599], [6.823, 4.013, 0.444], [4.001, 10.84, 12.655], [8.209, 11.256, 13.311], [8.598, 9.877, 2.421], [0.829, 2.602, 3.888], [1.901, 2.578, 10.527], [4.978, 2.301, 3.661], [13.018, 10.789, 7.839], [9.08, 4.733, 1.365], [8.53, 9.194, 0.045], [9.868, 1.857, 8.848], [6.438, 9.422, 3.619], [4.282, 12.593, 2.421], [10.11, 8.197, 3.485], [2.219, 5.039, 14.349], [13.404, 2.562, 7.456], [4.117, 3.444, 11.119], [7.143, 2.097, 13.531], [13.07, 2.353, 5.034], [10.407, 12.358, 12.986], [1.973, 8.301, 1.622], [12.955, 6.343, 6.683], [3.227, 5.615, 1.968], [6.315, 5.707, 13.288], [10.64, 7.953, 14.188], [1.328, 2.645, 14.253], [6.155, 3.481, 9.637], [4.65, 3.593, 1.629], [2.901, 1.209, 4.61], [9.973, 5.654, 13.704], [11.356, 10.838, 11.276], [3.824, 0.811, 6.922], [1.215, 8.984, 6.29], [6.531, 7.707, 0.167]], "Sb": [[8.684, 7.47, 6.789], [0.427, 4.774, 10.088], [7.595, 11.595, 10.698], [12.173, 11.295, 1.871], [0.303, 1.214, 12.205], [8.771, 5.966, 4.141], [8.25, 0.072, 0.375], [10.971, 9.102, 5.856], [3.325, 6.795, 8.848], [9.373, 11.574, 5.791], [12.471, 3.29, 9.911], [11.083, 2.088, 12.951], [11.322, 5.72, 8.912], [13.351, 5.299, 1.874], [3.124, 13.1, 9.915], [9.619, 12.245, 2.956], [7.166, 0.793, 3.097], [11.398, 0.387, 4.189], [8.613, 2.877, 11.411], [1.12, 5.251, 3.682], [9.072, 2.099, 4.877], [3.813, 5.812, 12.285], [0.881, 11.659, 6.509], [13.225, 11.043, 4.623], [4.252, 9.491, 8.779], [12.179, 8.03, 1.83], [14.525, 11.319, 13.123], [8.393, 5.777, 11.542]], "Te": [[14.414, 8.458, 4.1], [3.985, 10.357, 3.884], [4.329, 9.167, 0.278], [14.412, 8.422, 8.525], [0.363, 6.889, 14.292], [1.879, 13.535, 12.958], [11.469, 13.399, 6.585], [14.363, 1.665, 1.62], [13.294, 12.19, 10.188], [5.694, 9.248, 11.237], [5.611, 4.054, 5.504], [9.335, 14.079, 11.358], [9.353, 4.162, 7.613], [5.479, 14.341, 10.909], [6.287, 6.854, 2.806], [12.204, 13.548, 14.52], [9.638, 10.041, 9.483], [0.63, 4.563, 7.24], [7.92, 0.697, 7.162], [2.049, 13.536, 3.647], [3.62, 1.378, 0.35], [12.29, 4.629, 12.934], [11.911, 4.7, 4.569], [6.707, 9.345, 6.195], [12.34, 8.647, 12.292], [6.204, 13.065, 4.318], [6.017, 5.995, 8.799], [0.017, 0.215, 7.698], [3.175, 7.292, 6.045], [1.762, 9.426, 11.844], [1.241, 10.883, 1.105], [10.333, 2.373, 1.199], [4.458, 12.857, 7.329], [6.295, 12.481, 0.055]]}}, "static_dielectric_constant": null, "notes_on_the_results": {"why_null": "Values of youngs_modulus_gpa, bulk_modulus_gpa, shear_modulus_gpa and electronic_dielectric_constant that aren't known to be sound are left out."}, "run_times": ["melt and quench on a learned NEP in LAMMPS, and an anneal on PET-MAD-S 1.6, 6 runs (100 atoms): 1,028 to 1,397 s each on 4 vCPUs (AMD EPYC).", "r²SCAN+rVV10 relaxation in our DFT code, 6 runs (100 atoms): 57 to 140 s each on 8 vCPUs (AMD EPYC).", "r²SCAN optical spectrum and HSE06 levels in our DFT code, 6 runs (100 atoms): 104 to 200 s each on 16 vCPUs (AMD EPYC, Intel Xeon)."]}